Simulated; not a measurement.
{"material": "Hf2Co", "space_group": "Fd-3m (227)", "method": "Plane-wave PAW DFT in our DFT code, on a perfect, fully ordered crystal, which may really be disordered, or stable only at another pressure or temperature. The main method, r²SCAN, relaxed it at 0 K within its space group, and searched its primitive cell for a lower electronic or magnetic state. Its Fermi surface is in r²SCAN, PBEsol, LAK (the meta-GGA of Lebeda, Aschebrock and Kümmel), HSE06 and r²SCAN with spin–orbit coupling, all from that structure and any moments, with no further search. Spin–orbit coupling is left out unless it's named. The interpolated bands were cut into sheets at a row of energies, for a thermal mean at 295 K, and Chambers's formula was summed over the electrons' semiclassical orbits on them, without magnetic breakdown. Except in any section on phonons, the scattering isn't calculated. Every state is assumed to have either the same mean free path λ or the same relaxation time, whose size then cancels from the weak-field Hall coefficient. In r²SCAN, PBEsol, LAK, HSE06 and r²SCAN with spin–orbit coupling the sheets are the program's coarser ones, since the run with the usual ones failed. The Hall tensors for assumed scattering in r²SCAN, PBEsol, LAK, HSE06 and r²SCAN with spin–orbit coupling, at 295 K, and any bands' parts of them, come instead from further runs, in which our own code summed the weak-field limit of Chambers's formula over the sheets' triangles, with no orbits. Those sheets were cut at the usual accuracy. In PBEsol, HSE06 and r²SCAN with spin–orbit coupling that sum took a denser row of energies, since its terms change sharply with energy.", "definitions": "The Hall tensor R is that of E = (R B) × J, and is negative for electrons. Its mean is a third of its trace. The Hall density is 1/|eR|, from that mean, and counts the carriers only for a single round pocket. ρλ is the resistivity times an equal path, and its mean is that of the mean conductivity. The Hall mobility is the size of the mean R over the mean resistivity, so in an anisotropic metal it mixes directions. It's left out where the anisotropy is extreme, or puts it above the mobility for every choice of axes. The ballistic conductance is per area of the named plane. x lies along a, y in the plane of a and b, and z at right angles to both.", "tests": "Our tests, as shares of a Hall tensor's largest component (or of 0.5e-10 m³/C, if that is more), for assumed scattering: in the main method, finer meshes and sheets moved about 4,000 metals' tensors at 0 K by a median 0.3%, about one in 100 by over 10%, and the worst by 56%. Our own sum over the triangles stands in for the orbits where the usual sheets failed, where ρλ differs over tenfold between directions, or where the tensors at 0 and 295 K lie very far apart. In PBEsol, VASP with BoltzTraP2 repeated 131 cells of up to 8 atoms within a median 2.5% for equal paths and 5% for equal times, though a tenth were over about 20% off, and the worst 73%. The finer settings moved the mean transverse magnetoresistance at 100 T nm by a median 0.3% of itself and up to 20%, where it's over 0.001%. HSE06's k-mesh is twice as coarse as the others', and neither it nor the phonons' meshes were tested.", "lab_check": "Our Hall coefficients missed their lab check, which was fixed beforehand for equal paths. In 15 nonmagnetic compounds at room temperature, two of them silicides and none an aluminide, the main method's differed from the measured ones by a median 59%, with one sign wrong, and 5 of 14 elements' signs were wrong too. For equal times the compounds' differed by 57%, with no sign wrong. With the phonons' own scattering they differed by 39%, with no sign wrong, in the 14 that gave a value. Most of the measurements are of films or were read off figures, and three doubtful ones were left out. Other studies of three of our worst misses, which we looked for only afterwards, differ from those used by up to tenfold and lie nearer to ours, so these figures may overstate our errors up to twofold.", "series": ["Crystals in Fd-3m with 4+12 Hf and 8 X in the primitive cell: Hall coefficients"], "doubts": ["Some of these results are doubtful; see the notes after them."], "with_the_phonons'_scattering": "Its phonons weren't calculated, so its stability is unchecked too.", "Hall_coefficient_at_295_K_for_assumed_scattering_1e-10_m3_C": {"r²SCAN": {"equal_mean_free_paths": -1.77, "equal_relaxation_times": -3.23}, "PBEsol": {"equal_mean_free_paths": -0.377, "equal_relaxation_times": 0.173}, "LAK": {"equal_mean_free_paths": -1.63, "equal_relaxation_times": -3.95}, "HSE06": {"equal_mean_free_paths": -1.14, "equal_relaxation_times": -1.57}, "r²SCAN with spin–orbit coupling": {"equal_mean_free_paths": 0.374, "equal_relaxation_times": 0.925}}, "its_mean_for_equal_paths": {"sign": "The methods disagree on its sign.", "range_across_methods_1e-10_m3_C": 2.14, "as_percent_of_their_mean_size": 200.0, "equal_times_give_the_opposite_sign_in": ["PBEsol"]}, "from_that_mean": {"r²SCAN": {"sign": "as of electrons", "Hall_density_1e22_per_cm3": 3.52, "Hall_density_per_atom": 0.628, "Hall_mobility_for_each_nm_of_path_cm2_V_s": 0.692}, "LAK": {"sign": "as of electrons", "Hall_density_1e22_per_cm3": 3.83, "Hall_density_per_atom": 0.682, "Hall_mobility_for_each_nm_of_path_cm2_V_s": 0.666}, "HSE06": {"sign": "as of electrons", "Hall_density_1e22_per_cm3": 5.49, "Hall_density_per_atom": 0.979, "Hall_mobility_for_each_nm_of_path_cm2_V_s": 0.51}, "r²SCAN with spin–orbit coupling": {"sign": "as of holes", "Hall_density_1e22_per_cm3": 16.7, "Hall_density_per_atom": 2.98, "Hall_mobility_for_each_nm_of_path_cm2_V_s": 0.142}}, "by_band_in_r²SCAN_for_equal_paths": {"about": "The bands near the Fermi level, upwards in energy, but for those with next to no part. Two that a screw axis sticks together on a face of the zone count as one.", "bands": [{"percent_of_the_conductivity": 11.8, "part_of_the_mean_Hall_coefficient_1e-10_m3_C": 1.95}, {"percent_of_the_conductivity": 15.2, "part_of_the_mean_Hall_coefficient_1e-10_m3_C": 2.21}, {"percent_of_the_conductivity": 20.1, "part_of_the_mean_Hall_coefficient_1e-10_m3_C": 2.04}, {"percent_of_the_conductivity": 40.9, "part_of_the_mean_Hall_coefficient_1e-10_m3_C": -4.01}, {"percent_of_the_conductivity": 11.9, "part_of_the_mean_Hall_coefficient_1e-10_m3_C": -3.93}, {"percent_of_the_conductivity": 0.1, "part_of_the_mean_Hall_coefficient_1e-10_m3_C": -0.014}, {"percent_of_the_conductivity": 0.0, "part_of_the_mean_Hall_coefficient_1e-10_m3_C": -0.007}]}, "magnetoresistance": {"about": "The rise of the resistivity in a field, in % and to no finer than 0.001, for equal paths. It depends only on the field times the path. A mean is over fields and currents along x, y and z. These values have no lab check.", "transverse_mean": {"r²SCAN": {"100 T nm": 2.2, "1000 T nm": 50.0}, "PBEsol": {"100 T nm": 2.3, "1000 T nm": 51.0}, "LAK": {"100 T nm": 1.9, "1000 T nm": 49.0}, "HSE06": {"100 T nm": 2.1, "1000 T nm": 48.0}, "r²SCAN with spin–orbit coupling": {"100 T nm": 1.9, "1000 T nm": 47.0}}, "longitudinal_mean": {"r²SCAN": {"100 T nm": 0.38, "1000 T nm": 3.8}, "PBEsol": {"100 T nm": 0.43, "1000 T nm": 5.1}, "LAK": {"100 T nm": 0.32, "1000 T nm": 3.5}, "HSE06": {"100 T nm": 0.42, "1000 T nm": 4.5}, "r²SCAN with spin–orbit coupling": {"100 T nm": 0.39, "1000 T nm": 4.0}}}, "Fermi_surface": {"r²SCAN": {"rho_lambda_1e-16_ohm_m2": 25.6, "mean_speed_1e5_m_s": 1.97, "ballistic_conductance_1e15_S_m2": {"(001)": 0.269, "(110)": 0.293, "(111)": 0.309}}, "PBEsol": {"rho_lambda_1e-16_ohm_m2": 25.5, "mean_speed_1e5_m_s": 1.85, "ballistic_conductance_1e15_S_m2": {"(001)": 0.269, "(110)": 0.294, "(111)": 0.311}}, "LAK": {"rho_lambda_1e-16_ohm_m2": 24.5, "mean_speed_1e5_m_s": 1.95, "ballistic_conductance_1e15_S_m2": {"(001)": 0.284, "(110)": 0.307, "(111)": 0.32}}, "HSE06": {"rho_lambda_1e-16_ohm_m2": 22.3, "mean_speed_1e5_m_s": 2.54, "ballistic_conductance_1e15_S_m2": {"(001)": 0.297, "(110)": 0.337, "(111)": 0.359}}, "r²SCAN with spin–orbit coupling": {"rho_lambda_1e-16_ohm_m2": 26.3, "mean_speed_1e5_m_s": 1.65, "ballistic_conductance_1e15_S_m2": {"(001)": 0.263, "(110)": 0.286, "(111)": 0.299}}}, "at_0_K": {"Hall_coefficient_1e-10_m3_C": {"r²SCAN": {"equal_mean_free_paths": -3.88, "equal_relaxation_times": -5.05}}, "largest_change_of_a_component_with_finer_meshes_and_sheets_in_r²SCAN": {"equal_mean_free_paths": {"1e-10_m3_C": 0.012, "percent_of_the_largest_component": 0.3}, "equal_relaxation_times": {"1e-10_m3_C": 0.002, "percent_of_the_largest_component": 0.0}}}, "copper_calculated_likewise": {"Hall_coefficient_at_295_K_1e-10_m3_C": {"with_the_phonons'_scattering": {"r²SCAN": -0.399, "PBEsol": -0.389, "RPBE": -0.477}, "equal_mean_free_paths": {"r²SCAN": -0.357, "PBEsol": -0.358, "LAK": -0.35, "HSE06": -0.375}, "equal_relaxation_times": {"r²SCAN": -0.452, "PBEsol": -0.453, "LAK": -0.444, "HSE06": -0.472}}, "transverse_magnetoresistance_at_100_T_nm_percent": {"r²SCAN": 0.027, "PBEsol": 0.027, "LAK": 0.027, "HSE06": 0.028}}, "structure_in_r²SCAN": {"conventional_cell": {"lengths_A": [11.9632, 11.9632, 11.9632], "angles_deg": [90.0, 90.0, 90.0]}, "primitive_vectors_A": [[0.0, 5.9816, 5.9816], [5.9816, 0.0, 5.9816], [5.9816, 5.9816, 0.0]], "fractional_sites": [["Hf", 0.625, 0.625, 0.625], ["Hf", 0.625, 0.625, 0.125], ["Hf", 0.625, 0.125, 0.625], ["Hf", 0.125, 0.625, 0.625], ["Hf", 0.4378, 0.0622, 0.0622], ["Hf", 0.0622, 0.4378, 0.4378], ["Hf", 0.0622, 0.4378, 0.0622], ["Hf", 0.4378, 0.0622, 0.4378], ["Hf", 0.0622, 0.0622, 0.4378], ["Hf", 0.4378, 0.4378, 0.0622], ["Hf", 0.8122, 0.1878, 0.8122], ["Hf", 0.1878, 0.8122, 0.1878], ["Hf", 0.1878, 0.8122, 0.8122], ["Hf", 0.8122, 0.1878, 0.1878], ["Hf", 0.1878, 0.1878, 0.8122], ["Hf", 0.8122, 0.8122, 0.1878], ["Co", 0.8474, 0.8474, 0.8474], ["Co", 0.8474, 0.8474, 0.4579], ["Co", 0.8474, 0.4579, 0.8474], ["Co", 0.4579, 0.8474, 0.8474], ["Co", 0.4026, 0.4026, 0.7921], ["Co", 0.4026, 0.4026, 0.4026], ["Co", 0.4026, 0.7921, 0.4026], ["Co", 0.7921, 0.4026, 0.4026]]}, "notes_on_the_results": {"doubts": ["In HSE06 the program warned of a possible lower state, with a gap or unpaired spins, though true metals can get that warning too. None was searched for.", "In r²SCAN its bands' parts of the mean Hall coefficient for equal paths nearly cancel, so unequal scattering could change even its sign.", "In LAK the Hall tensor's terms change sharply with energy, which our row of energies may not resolve, so at 295 K it may be 10% off or more."]}, "run_times": ["r²SCAN relaxation of the crystal, with a search for lower electronic states, in our DFT code (24 atoms): 412 s on 32 vCPUs (Intel Xeon).", "r²SCAN Fermi sheets at 295 K, with their orbits in a magnetic field, in our DFT code, in which at least one calculation stopped for want of memory: 135 s on 16 vCPUs (AMD EPYC).", "r²SCAN Fermi sheets at 295 K, with their orbits in a magnetic field, in our DFT code (24 atoms): 133 s on 16 vCPUs (AMD EPYC 9755).", "r²SCAN Fermi sheets at 0 K, with their orbits in a magnetic field, in our DFT code, 2 runs (24 atoms): 33 to 158 s each on 16 vCPUs (AMD EPYC, Intel Xeon).", "PBEsol Fermi sheets at 295 K, with their orbits in a magnetic field, in our DFT code, in which at least one calculation stopped for want of memory: 358 s on 16 vCPUs (Intel Xeon).", "PBEsol Fermi sheets at 295 K, with their orbits in a magnetic field, in our DFT code (24 atoms): 59 s on 16 vCPUs (AMD EPYC 9R45).", "LAK Fermi sheets at 295 K, with their orbits in a magnetic field, in our DFT code, in which at least one calculation stopped for want of memory: 240 s on 16 vCPUs (AMD EPYC 9755).", "LAK Fermi sheets at 295 K, with their orbits in a magnetic field, in our DFT code (24 atoms): 92 s on 16 vCPUs (Intel Xeon).", "HSE06 Fermi sheets at 295 K, with their orbits in a magnetic field, in our DFT code, in which at least one calculation stopped for want of memory: 451 s on 16 vCPUs (AMD EPYC).", "HSE06 Fermi sheets at 295 K, with their orbits in a magnetic field, in our DFT code (24 atoms): 129 s on 16 vCPUs (AMD EPYC 9R45).", "r²SCAN with spin–orbit coupling Fermi sheets at 295 K, with their orbits in a magnetic field, in our DFT code, in which at least one calculation stopped for want of memory: 897 s on 16 vCPUs (Intel Xeon).", "r²SCAN with spin–orbit coupling Fermi sheets at 295 K, with their orbits in a magnetic field, in our DFT code (24 atoms): 145 s on 16 vCPUs (AMD EPYC).", "r²SCAN Fermi sheets at 295 K, for the sum over their triangles, in our DFT code (24 atoms): 268 s on 16 vCPUs (AMD EPYC).", "PBEsol Fermi sheets at 295 K, for the sum over their triangles, in our DFT code, 2 runs (24 atoms): 353 to 596 s each on 16 vCPUs (AMD EPYC, Intel Xeon).", "LAK Fermi sheets at 295 K, for the sum over their triangles, in our DFT code (24 atoms): 249 s on 16 vCPUs (AMD EPYC 9755).", "HSE06 Fermi sheets at 295 K, for the sum over their triangles, in our DFT code, 2 runs (24 atoms): 1,246 to 2,541 s each on 16 vCPUs (AMD EPYC).", "r²SCAN with spin–orbit coupling Fermi sheets at 295 K, for the sum over their triangles, in our DFT code, 2 runs (24 atoms): 2,178 to 2,545 s each on 16 vCPUs (AMD EPYC, Intel Xeon)."]}